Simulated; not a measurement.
{"formula": "C4H2O4", "space_group": "P2_1/m", "property": "spin–orbit splittings at the band edges", "method": {"name": "r²SCAN with spin–orbit coupling", "program": "dft", "known_error": "In our tests on 11 semiconductors with no atom heavier than tellurium, r²SCAN's split-off energies were typically 5% under the measured ones (in Carrier and Wei, arXiv:cond-mat/0403409), while its gaps are usually too narrow, and its spin splittings have had only one test against measurement (Sakano et al., arXiv:1205.3005)."}, "notes": ["The bands, and so the gap, were made self-consistent with spin–orbit coupling, with no atom moved.", "The crystal has an inversion, which with time reversal keeps every level twofold, so no band's spins are split.", "Coordinates of k are in the reciprocal axes of the conventional cell.", "The remaining notes are on the crystal's structure and ground state.", "In a crystal of molecules, the gap in r²SCAN+rVV10 was typically 35 to 45% narrower than by G₀W₀ in our tests."], "values": {"r²SCAN_gap_without_the_coupling_eV": 3.07, "r²SCAN_gap_with_the_coupling_eV": 3.07, "valence_top_at": "zone-boundary point k = (0.5, 0.5, −0.5)", "conduction_bottom_at": "near k = (0.5, 0, −0.48)", "valence_spin_splitting_meV": 0, "valence_spin_splitting_coefficient_α_eV_Å": 0, "conduction_spin_splitting_meV": 0, "conduction_spin_splitting_coefficient_α_eV_Å": 0}, "structure": {"cell": {"a": 6.055, "b": 5.09, "c": 6.069, "beta": 90.06}, "sites": [["C", "2e", 0.0788, 0.25, 0.1866], ["C", "2e", 0.1785, 0.25, 0.4112], ["C", "2e", 0.3015, 0.25, 0.095], ["C", "2e", 0.3959, 0.25, 0.3092], ["H", "2e", 0.2673, 0.25, 0.7779], ["H", "2e", 0.7149, 0.25, 0.2721], ["O", "2e", 0.1051, 0.25, 0.601], ["O", "2e", 0.3875, 0.25, 0.902], ["O", "2e", 0.5909, 0.25, 0.3922], ["O", "2e", 0.8904, 0.25, 0.1087]], "relaxed_in": "r²SCAN+rVV10", "starting_structure": "a calculated one from the Materials Project"}, "ground_state": {"method": "r²SCAN+rVV10", "program": "dft", "energy_above_hull_meV_per_atom": 303, "magnetic_order": "none"}, "notes_on_the_results": {"notes": ["Without the coupling, neither edge is a threefold level that lies clear of the other bands, so no split-off energy is given."]}, "run_times": {"this_property": ["r²SCAN single point (20 atoms, 48 k-points): 11 s on 4 vCPUs (Intel Xeon).", "r²SCAN single point (20 atoms, 180 k-points): 10 s on 16 vCPUs (Intel Xeon).", "r²SCAN single point with band energies (20 atoms, 48 k-points, bands at 128 k-points): 6 s on 16 vCPUs (Intel Xeon).", "r²SCAN single point with band energies (20 atoms, 48 k-points, bands at 29 k-points): 13 s on 4 vCPUs (Intel Xeon).", "r²SCAN+SOC single point with band energies (20 atoms, 48 k-points, with a search for the band edges over many further k-points): 13 s on 16 vCPUs (Intel Xeon).", "Together these used 9.3 vCPU-minutes."]}}